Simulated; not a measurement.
{"material": "amorphous SiO₂/largely crystalline HfO₂ with an oxide layer of 50% Ce and 50% Sn", "family": "dipole layers between amorphous silica and largely crystalline hafnia", "design": {"dopant": "Sn", "codopant": "Ce", "share": 50}, "added_cations_1e14_per_cm2": {"Ce": 3.63, "Sn": 3.63}, "method": "Learned potentials made this structure. NEP89 quenched the two films, and PET-MAD relaxed them, and then, with every mass set to 25 u, melted the middle of the stack at 5000 K, held it at 3200 K for 4.5 ps, cooled it to 1400 K in 9 ps and then to 100 K, and relaxed it. r²SCAN at 500 eV (PAW, Γ point, dipole correction) then relaxed it for up to 12 steps, towards 0.12 eV/Å. Atoms tagged 0 stayed where the potentials put them, and those tagged 2 moved as one body. The undoped stacks' and crystalline oxides' values were calculated beforehand in the DFT code, with the same PAW files. A threshold shift is the vacuum step of a blank, which is the same stack with a layer of HfO₂, less this stack's.", "check_against_measurements": "This method missed its check: for six elements, differences between mean shifts were 0.32 V off, where 0.25 was allowed and predicting no change gives 0.44. That supports a large change's direction, and not its size. The other quantities are unchecked. No measured shift was compared for Ce. No measured shift was compared for Sn.", "limits": "There is no silicon channel, gate metal or fixed charge, and the layer was put at the interface by hand. The potentials have no explicit long-range electrostatics. PET-MAD's energies favour large dipoles more than r²SCAN's do, so it probably exaggerates differences between layers. The slab's free faces can set its gap. The melt's height is fixed by an assumed volume for each oxide, which the added thickness mostly repeats.", "note": "This is one small glass. Its step scatters from glass to glass by 0.6 to 1.2 V, depending on the layer, so only the mean of many is a prediction. A state's shares are as the DFT code divides it among the atoms, and another division would give other shares.", "zero_of_the_shifts": "The blank only adds HfO₂ to HfO₂, which should shift nothing, yet its vacuum step lies 0.26 ± 0.05 V from that of the stack with no layer, for an unknown cause. So the zero of these shifts is unsure by about that much, and those from the blank were mostly more negative than the measured ones.", "threshold_shift_of_all_cells_V": {"mean": -0.331, "standard_error": 0.055, "cells": 119, "mean_from_the_stack_with_no_layer": -0.073}, "r2SCAN": {"vacuum_step_hafnia_less_silica_eV": -0.596, "slab_gap_eV": 0.965, "highest_filled_state_shares": {"O": 0.95, "Si": 0.0, "Hf": 0.05, "Ce": 0.0, "Sn": 0.0}, "lowest_empty_state_shares": {"O": 0.03, "Si": 0.0, "Hf": 0.0, "Ce": 0.97, "Sn": 0.0}, "threshold_shift_V": -0.67, "largest_force_left_eV_per_angstrom": 0.096, "dopants": {"Ce": {"effective_coordination_number": 4.0, "oxygen_bond_angstrom": 2.172, "share_of_its_oxygens_on_Si": 0.31, "share_of_its_oxygens_on_Hf": 0.38}, "Sn": {"effective_coordination_number": 5.09, "oxygen_bond_angstrom": 2.042, "share_of_its_oxygens_on_Si": 0.35, "share_of_its_oxygens_on_Hf": 0.41}}, "Si_O_Si_bridges": 42, "oxygens_on_one_Si": 12, "O_O_bonds": 0}, "structure_from_the_learned_potentials": {"cell_angstrom": [10.5, 10.5, 29.0], "elements": "O O Si O O O O O O Si Si O Si Si Si O O O Si O O O Si O O O Si Si O O Si O O O Si O Si O O Si O O O O O Si O Si O Si Si O O Si Si Si O O O O O Si O O O O Si Si O O O O Hf O O Hf Hf O O Hf O O O Hf O O O O O O O O O Hf O O O Hf Hf O O Hf O Hf O O Hf O Hf O Hf O O O Hf O Hf Hf O O O O O Hf Hf O Hf Hf Hf Hf O O O O O O Hf O O O O Hf O O O O O O Ce Sn Ce O Sn O Sn O O O Ce O O O O O O O Sn Ce", "tags": "011110111000001011111011111000010110111000100010011000110110111011010101211221211111222112112222112221111222212121111222221121121111112211222222111111111111111111111111", "positions_angstrom": [[4.499, 5.243, 7.842], [1.862, 2.534, 9.598], [4.852, 3.927, 12.94], [8.586, 6.79, 10.835], [8.564, 8.257, 13.223], [5.368, 9.921, 7.671], [3.688, 4.174, 10.101], [8.816, 0.685, 9.7], [2.206, 9.657, 11.756], [0.792, 3.009, 8.492], [7.914, 2.068, 6.218], [8.447, 5.785, 8.351], [2.76, 0.124, 5.477], [0.438, 2.083, 5.707], [9.104, 6.927, 9.288], [2.792, 8.955, 5.064], [1.148, 7.278, 11.571], [8.916, 8.524, 8.885], [0.831, 8.798, 11.978], [0.197, 6.703, 9.219], [10.152, 9.458, 11.087], [0.823, 3.657, 5.322], [5.097, 6.711, 11.643], [5.9, 1.138, 9.687], [7.548, 9.16, 10.949], [7.769, 3.155, 10.659], [2.32, 3.582, 10.768], [3.788, 9.513, 7.865], [1.086, 4.467, 7.773], [6.609, 2.054, 5.212], [2.963, 7.455, 5.895], [5.314, 6.283, 10.093], [4.731, 3.863, 5.587], [5.072, 2.737, 11.824], [4.065, 5.542, 9.345], [4.02, 1.155, 5.059], [1.337, 6.313, 10.276], [4.165, 8.032, 11.666], [6.477, 7.106, 12.39], [8.201, 5.135, 6.894], [9.337, 1.757, 5.464], [6.716, 5.608, 6.325], [9.582, 1.945, 11.902], [8.079, 3.522, 6.922], [2.84, 0.066, 7.096], [6.01, 0.874, 8.087], [2.435, 2.977, 12.221], [5.057, 2.26, 5.745], [9.622, 5.495, 6.124], [9.049, 2.179, 10.339], [5.619, 1.264, 11.301], [3.342, 8.028, 7.372], [1.396, 0.926, 5.017], [5.08, 5.308, 6.312], [3.644, 9.432, 11.041], [0.563, 0.476, 17.012], [7.493, 1.018, 7.408], [4.515, 0.133, 11.643], [4.472, 5.43, 12.403], [1.676, 6.366, 5.912], [2.774, 6.517, 9.56], [7.842, 7.835, 11.863], [9.886, 3.032, 9.272], [4.261, 6.503, 5.514], [3.507, 9.514, 9.457], [1.217, 4.793, 10.782], [0.707, 5.04, 6.261], [8.855, 9.633, 10.09], [0.707, 1.94, 7.289], [9.89, 0.473, 15.9], [5.08, 1.998, 7.358], [6.906, 1.008, 12.24], [9.084, 4.574, 22.444], [5.483, 10.007, 20.312], [2.532, 2.838, 16.291], [3.832, 1.988, 23.549], [7.332, 1.989, 23.551], [5.687, 2.961, 16.568], [5.582, 5.937, 23.924], [10.336, 5.223, 16.041], [2.143, 10.117, 20.312], [4.453, 10.494, 17.946], [9.056, 4.858, 20.316], [8.826, 8.595, 17.846], [0.328, 8.711, 22.168], [9.085, 3.132, 23.973], [3.832, 8.71, 22.165], [0.311, 4.686, 18.246], [4.173, 7.444, 17.963], [3.836, 5.989, 21.966], [5.543, 7.381, 20.117], [1.992, 7.237, 19.707], [7.327, 8.709, 22.166], [9.077, 9.823, 22.451], [7.33, 5.99, 21.966], [9.078, 0.689, 23.924], [5.56, 4.849, 20.293], [0.412, 6.139, 19.865], [5.58, 9.827, 22.454], [7.337, 3.46, 22.158], [2.081, 3.13, 23.967], [0.367, 0.66, 19.885], [7.36, 2.308, 18.453], [5.657, 3.463, 18.763], [7.278, 4.795, 18.433], [0.333, 5.991, 21.964], [5.585, 4.577, 22.442], [5.581, 0.692, 23.93], [0.329, 7.234, 23.554], [9.11, 10.071, 20.392], [3.831, 7.235, 23.554], [0.59, 9.082, 13.554], [9.076, 8.378, 23.978], [3.799, 4.831, 18.266], [8.955, 3.558, 18.697], [2.072, 4.739, 20.236], [7.3, 6.262, 19.792], [0.331, 1.987, 23.548], [2.08, 5.935, 23.92], [3.835, 3.459, 22.156], [2.081, 0.688, 23.921], [0.328, 0.74, 21.965], [8.972, 3.775, 16.67], [7.446, 0.863, 19.875], [7.327, 7.234, 23.555], [0.575, 4.232, 14.498], [2.087, 3.452, 18.528], [2.08, 9.822, 22.449], [5.579, 8.818, 18.618], [3.772, 6.296, 19.743], [3.867, 2.364, 18.402], [9.291, 2.037, 19.982], [7.345, 9.968, 18.425], [9.252, 7.276, 19.426], [3.838, 0.74, 21.967], [2.08, 8.378, 23.977], [3.814, 0.852, 19.866], [7.074, 7.48, 18.097], [7.328, 0.74, 21.968], [0.333, 3.46, 22.154], [5.578, 8.381, 23.983], [2.084, 4.574, 22.442], [9.081, 5.937, 23.922], [5.583, 3.134, 23.969], [6.078, 5.645, 15.766], [6.418, 4.035, 13.509], [1.826, 5.858, 16.308], [5.59, 2.021, 20.168], [3.819, 6.087, 16.196], [7.233, 3.911, 15.55], [7.669, 7.252, 15.09], [10.496, 9.901, 18.144], [2.04, 2.999, 14.236], [3.628, 7.945, 14.961], [4.132, 1.549, 16.539], [4.17, 0.688, 14.785], [2.0, 0.011, 16.459], [2.012, 2.094, 19.988], [2.714, 9.698, 14.484], [8.596, 5.368, 14.747], [0.576, 1.83, 17.956], [7.895, 9.006, 15.996], [1.198, 1.178, 13.997], [9.526, 7.062, 16.564], [3.928, 3.75, 14.25], [8.259, 2.369, 14.451], [7.738, 2.792, 12.606], [9.671, 0.451, 13.865]]}, "structure_after_r2SCAN": {"cell_angstrom": [10.5, 10.5, 29.0], "elements": "O O Si O O O O O O Si Si O Si Si Si O O O Si O O O Si O O O Si Si O O Si O O O Si O Si O O Si O O O O O Si O Si O Si Si O O Si Si Si O O O O O Si O O O O Si Si O O O O Hf O O Hf Hf O O Hf O O O Hf O O O O O O O O O Hf O O O Hf Hf O O Hf O Hf O O Hf O Hf O Hf O O O Hf O Hf Hf O O O O O Hf Hf O Hf Hf Hf Hf O O O O O O Hf O O O O Hf O O O O O O Ce Sn Ce O Sn O Sn O O O Ce O O O O O O O Sn Ce", "tags": "011110111000001011111011111000010110111000100010011000110110111011010101211221211111222112112222112221111222212121111222221121121111112211222222111111111111111111111111", "positions_angstrom": [[4.499, 5.243, 7.842], [1.879, 2.518, 9.581], [5.055, 3.928, 12.925], [8.646, 6.679, 10.858], [8.738, 7.982, 13.288], [5.368, 9.921, 7.671], [3.749, 4.129, 10.089], [8.887, 0.601, 9.722], [2.264, 9.564, 11.759], [0.792, 3.009, 8.492], [7.914, 2.068, 6.218], [8.447, 5.785, 8.351], [2.76, 0.124, 5.477], [0.438, 2.083, 5.707], [9.148, 6.868, 9.321], [2.792, 8.955, 5.064], [1.186, 7.186, 11.618], [8.985, 8.472, 8.962], [0.906, 8.703, 12.037], [0.237, 6.622, 9.25], [10.242, 9.425, 11.173], [0.823, 3.657, 5.322], [5.178, 6.692, 11.639], [5.927, 1.114, 9.684], [7.679, 9.076, 11.086], [7.822, 3.047, 10.665], [2.394, 3.52, 10.77], [3.788, 9.513, 7.865], [1.086, 4.467, 7.773], [6.609, 2.054, 5.212], [2.963, 7.455, 5.895], [5.356, 6.267, 10.084], [4.731, 3.863, 5.587], [5.188, 2.735, 11.81], [4.102, 5.514, 9.358], [4.02, 1.155, 5.059], [1.377, 6.24, 10.311], [4.259, 8.029, 11.678], [6.545, 7.038, 12.394], [8.201, 5.135, 6.894], [9.337, 1.757, 5.464], [6.716, 5.608, 6.325], [9.686, 1.882, 11.884], [8.079, 3.522, 6.922], [2.84, 0.066, 7.096], [6.01, 0.874, 8.087], [2.576, 2.896, 12.206], [5.057, 2.26, 5.745], [9.622, 5.495, 6.124], [9.112, 2.106, 10.33], [5.66, 1.24, 11.296], [3.342, 8.028, 7.372], [1.396, 0.926, 5.017], [5.08, 5.308, 6.312], [3.694, 9.411, 11.032], [0.91, 0.289, 16.951], [7.493, 1.018, 7.408], [4.518, 0.146, 11.63], [4.572, 5.402, 12.406], [1.676, 6.366, 5.912], [2.809, 6.479, 9.597], [7.95, 7.699, 11.941], [9.891, 3.006, 9.263], [4.261, 6.503, 5.514], [3.517, 9.497, 9.454], [1.283, 4.722, 10.822], [0.707, 5.04, 6.261], [8.937, 9.564, 10.178], [0.707, 1.94, 7.289], [10.256, 0.552, 15.866], [5.08, 1.998, 7.358], [6.933, 0.93, 12.23], [9.436, 4.097, 22.394], [5.789, 9.565, 20.279], [2.909, 2.5, 16.235], [4.184, 1.51, 23.5], [7.684, 1.511, 23.502], [5.999, 2.662, 16.534], [5.933, 5.459, 23.875], [10.656, 4.918, 16.096], [2.489, 9.686, 20.25], [4.811, 10.11, 17.884], [9.411, 4.392, 20.267], [9.236, 8.325, 18.09], [0.68, 8.234, 22.118], [9.437, 2.655, 23.924], [4.184, 8.233, 22.115], [0.672, 4.322, 18.207], [4.513, 7.062, 17.946], [4.188, 5.511, 21.916], [5.908, 6.949, 20.078], [2.339, 6.805, 19.69], [7.678, 8.232, 22.117], [9.429, 9.346, 22.401], [7.682, 5.513, 21.916], [9.43, 0.211, 23.874], [5.901, 4.416, 20.25], [0.755, 5.716, 19.846], [5.932, 9.349, 22.404], [7.689, 2.983, 22.108], [2.433, 2.652, 23.918], [0.757, 0.276, 19.85], [7.708, 1.924, 18.422], [6.003, 3.064, 18.723], [7.623, 4.408, 18.375], [0.685, 5.513, 21.915], [5.937, 4.099, 22.393], [5.933, 0.214, 23.88], [0.681, 6.756, 23.504], [9.49, 9.567, 20.25], [4.183, 6.757, 23.504], [0.736, 8.97, 13.62], [9.428, 7.901, 23.929], [4.138, 4.452, 18.222], [9.326, 3.126, 18.659], [2.418, 4.31, 20.208], [7.651, 5.847, 19.756], [0.683, 1.51, 23.498], [2.432, 5.457, 23.871], [4.187, 2.981, 22.106], [2.432, 0.21, 23.871], [0.68, 0.262, 21.915], [9.284, 3.439, 16.656], [7.789, 0.489, 19.848], [7.679, 6.757, 23.505], [0.753, 3.835, 14.527], [2.454, 3.084, 18.522], [2.432, 9.344, 22.399], [5.918, 8.418, 18.592], [4.128, 5.883, 19.72], [4.205, 1.964, 18.368], [9.63, 1.591, 19.958], [7.648, 9.616, 18.427], [9.574, 6.852, 19.542], [4.19, 0.262, 21.917], [2.432, 7.9, 23.927], [4.162, 0.431, 19.828], [7.468, 7.147, 18.066], [7.68, 0.263, 21.918], [0.685, 2.982, 22.104], [5.93, 7.904, 23.933], [2.436, 4.096, 22.393], [9.433, 5.459, 23.873], [5.935, 2.657, 23.919], [6.372, 5.414, 15.824], [6.622, 4.011, 13.473], [2.156, 5.474, 16.208], [5.935, 1.597, 20.119], [4.161, 5.753, 16.156], [7.531, 3.727, 15.602], [8.123, 7.095, 15.302], [10.873, 9.66, 18.025], [2.353, 2.809, 14.239], [3.922, 7.695, 14.941], [4.48, 1.19, 16.502], [4.542, 0.358, 14.747], [2.321, -0.206, 16.368], [2.391, 1.68, 19.972], [3.026, 9.404, 14.426], [8.916, 5.155, 14.839], [0.928, 1.587, 17.966], [8.571, 8.831, 16.148], [1.564, 0.983, 13.9], [9.929, 6.736, 16.756], [4.158, 3.712, 14.247], [8.384, 2.201, 14.424], [7.82, 2.663, 12.604], [10.021, 0.486, 13.855]]}, "run_times": ["melt and quench of 2 cells with the learned potential PET-MAD, 64 runs (168 atoms): 2,200 to 5,643 s each on 4 vCPUs (AMD EPYC, Intel Xeon).", "r²SCAN relaxation, 127 runs (168 atoms): 482 to 7,716 s each on 16 vCPUs (AMD EPYC, Intel Xeon).", "HSE06 single point, 4 runs (168 atoms): 494 to 1,278 s each on 16 vCPUs (AMD EPYC, Intel Xeon)."]}